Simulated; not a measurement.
{"what": "The passage of one O₂ molecule from the gas through monolayer h-BN with a four-atom hole (one N and its three neighbours) whose 6 rim atoms each carry one H.", "series": ["Gases through monolayer h-BN with a four-atom hole (one N and its three neighbours) whose 6 rim atoms each carry one H (the gas changes)", "O₂ through openings in monolayer h-BN (the opening changes)"], "method": "Plane-wave PAW DFT in VASP 6.6.1, with Gaussian smearing of 0.01 eV, and a correction of the energy for the cell's dipole. Structures, and every value that names no other method, are from r²SCAN+rVV10 on Γ alone, at its own lattice constant. Structures, paths and vibrations are on quicker settings (450 eV, coarser grids and softer datasets), and the values under energies are single points at 500 eV. At each minimum and top the next lower total moment was tried too. So was the next higher, if the free guest and the empty sheet have that much, if moments were opposed, or if the gap for turning a spin was under 1.2 eV. Where a low-lying state had two or more unpaired electrons on separate atoms, one start with those opposed was tried as well. The values of HSE06+D3(BJ), rev-vdW-DF2, RPBE+D3(0) are single points at those structures, from r²SCAN+rVV10's lowest spin state and any of another total within 0.4 eV, and not their own minima or saddles. D3 is added by the library dftd3, with no three-body term. The periodic cell is neutral, with one guest, and the sheet free-standing, with no substrate or field. Spin is collinear, with no spin–orbit coupling. Energies are static, with no zero-point or thermal terms, except where they say so.", "search": "The learned potential PET-MAD-S 1.6 proposed the structures. It relaxed the gas from 36 random places and turns within the sheet, each at a fixed height and within 2.7 Å of the defect's middle, and from ten above it. From 2 of the lowest of those in which the gas and the sheet stayed whole, it pulled the gas out to both sides, which gave 2 whole ways through. r²SCAN+rVV10 followed the lowest from end to end, by our own optimiser: each image was relaxed across the path, with a spring to its proposed place, and the saddles of any highest humps were then converged with no spring. A saddle's order was tested only in the gas's own vibrations. Minima were relaxed in r²SCAN+rVV10 with every atom free and the cell fixed. No way was tried on which the gas comes out in pieces or changes atoms with the sheet, and reactions weren't searched for, so a lower route or minimum may exist.", "lab_check": "This kind missed four of its five marks against measurements, in r²SCAN+rVV10, one of them only for want of two rates. The barriers out of bilayer silica's cage for Ar, Kr and Xe are 1% under, 11% over and 22% over those that we infer from release temperatures on Ru (Zhong et al., Adv. Funct. Mater. 29, 1806583), so their rise from Ar to Xe is 57% too steep. Ten wells on graphene are 19% deeper in all than values scaled from graphite's, and neon's twice as deep. Three wells' heights are within 4%. Of twelve measured limits on rates through perfect sheets, ten are met, and for two we have no rate. We found no measured barrier for a known vacancy, boundary or hole, so those are unchecked.", "known_errors": "The search can miss a lower path or minimum. Eight random cases were searched again, harder and from another seed: seven gave the same within 2 meV, and one a top 16% higher. In cells 1.8 times as large, three cases on graphene and h-BN had tops and wells within 7%. The other functionals are at the main one's lattice constant, so part of their spread is strain. In graphene and h-BN, RPBE gains about 0.8 eV for each Å by which the sheet's bonds lengthen in all, which can be most of a low barrier, and rev-vdW-DF2 a third of that. On the chalcogenides that turns the relaxations' noise into up to 0.01 eV, or all of helium's well. ", "definitions": "Energies count from the free, relaxed gas and the empty sheet, unless they say otherwise. The path runs from above the sheet to below it. A height is that of the gas's centre of mass over the sheet's middle plane, as that lies about the opening. A well is a minimum in which the gas is whole, and none of its atoms lies within 1.2 times their covalent radii's sum of one of the sheet's. A minimum that fails that test counts as bonded, but for a noble gas's. The energy that is simply called the well's is that of the lowest before the path's first hump, or where the faces are alike, of any deeper one after its last, whose mirror image would come first. One within the opening is any between the first and last humps, and can lie outside the sheet. The contacts are the shortest, and the tightest for the atoms' covalent radii, and needn't be whole shells. An element's widening is the mean move, away from the gas and within the sheet's plane, of its atom that is nearest to the gas and any up to 0.3 Å further. A tilt is the angle of the molecule's axis from the upward normal.", "empty_sheet": {"cell": "B33N35H6", "lattice_constant_A": 2.498, "faces_are_alike": true, "widest_straight_channel_radius_to_the_nuclei_A": 1.78, "buckling_A": 1.87, "cell_moment_muB": 0, "gap_between_the_cells_levels_at_Γ_eV": {"r²SCAN+rVV10": 4.97, "HSE06+D3(BJ)": 5.49}, "about": "It was relaxed from the lowest form that an earlier search, in our DFT code, had found from starts near the plain cut. One whose atoms have hopped to other sites could be lower.", "largest_move_as_the_opening_relaxed_A": 1.53}, "free_gas": {"bonds_A": ["O–O 1.223"], "moment_muB": {"r²SCAN+rVV10": 2.0, "HSE06+D3(BJ)": 2.0, "rev-vdW-DF2": 2.0, "RPBE+D3(0)": 2.0}}, "energies": {"top_over_the_free_gas_eV": {"r²SCAN+rVV10": 0.83, "HSE06+D3(BJ)": 1.11, "rev-vdW-DF2": 0.87, "RPBE+D3(0)": 0.96}, "well_over_the_free_gas_eV": {"r²SCAN+rVV10": -0.159, "HSE06+D3(BJ)": -0.111, "rev-vdW-DF2": -0.133, "RPBE+D3(0)": -0.119}, "top_over_the_well_eV": {"r²SCAN+rVV10": 0.99, "HSE06+D3(BJ)": 1.22, "rev-vdW-DF2": 1.0, "RPBE+D3(0)": 1.08}}, "agreement": {"top_over_the_free_gas": "The 4 functionals span 0.28 eV (34% of r²SCAN+rVV10's value), and agree on the sign.", "well_over_the_free_gas": "The 4 functionals span 0.048 eV (30% of r²SCAN+rVV10's value), and agree on the sign."}, "the_gas's_vibrations_per_cm": {"about": "Harmonic, with the sheet held still, and negative where imaginary. Those under about 100 are within the noise.", "free": [1645], "at_the_top": [144, 159, 276, 281, 1509], "along_the_path": -97}, "what_zero_point_energy_would_add_to_the_top_eV": 0.045, "rates": {"about": "Passages a second through one opening, from the gas at 1 bar, by harmonic transition-state theory with no tunnelling: the prefactor times exp(−top/kT). The prefactor has the ideal gas's free energy, and its vibrations and zero-point energy, free and at the top, with the sheet held still and soft or imaginary modes taken as at least 50 cm⁻¹. It counts one saddle, however many alike there are, and assumes that the opening is empty, so it's rough, by a factor of ten or more. A method whose rate would exceed that at which the gas arrives at the channel is left out.", "at_25_C": {"the_gas's_entropy_J_per_mol_K": 205, "log10_of_arrivals_per_s": 8.4, "log10_of_the_prefactor_per_s": 4.1, "log10_of_the_rate_per_s": {"r²SCAN+rVV10": -9.9, "HSE06+D3(BJ)": -14.6, "rev-vdW-DF2": -10.6, "RPBE+D3(0)": -12.1}, "spread_in_decades": 4.7}, "at_400_C": {"the_gas's_entropy_J_per_mol_K": 230, "log10_of_arrivals_per_s": 8.3, "log10_of_the_prefactor_per_s": 4.7, "log10_of_the_rate_per_s": {"r²SCAN+rVV10": -1.6, "HSE06+D3(BJ)": -3.6, "rev-vdW-DF2": -1.9, "RPBE+D3(0)": -2.5}, "spread_in_decades": 2.1}}, "well_before_the_top": {"height_A": 2.29, "from_the_axis_A": 1.71, "tilt_degrees": 75, "own_bonds_A": ["O–O 1.223"], "closest_contacts_A": ["O to H 2.47", "O to H 2.52", "O to B 3.25", "O to B 3.38"], "bader_charge_e": -0.01, "largest_move_of_a_sheet_atom_A": 0.03, "cell_moment_muB": {"r²SCAN+rVV10": 2.0, "HSE06+D3(BJ)": 2.0, "rev-vdW-DF2": 2.0, "RPBE+D3(0)": 2.0}, "gap_between_the_cells_levels_at_Γ_eV": {"r²SCAN+rVV10": 1.31, "HSE06+D3(BJ)": 2.55}}, "top_of_the_path": {"height_A": 0.04, "from_the_axis_A": 0.15, "tilt_degrees": 26, "own_bonds_A": ["O–O 1.233"], "closest_contacts_A": ["O to H 1.87", "O to H 1.88", "O to H 1.97", "O to H 1.99", "O to H 2.20", "O to H 2.22"], "bader_charge_e": -0.11, "widening_A": {"H": 0.1}, "largest_move_of_a_sheet_atom_A": 0.35, "cell_moment_muB": {"r²SCAN+rVV10": 2.0, "HSE06+D3(BJ)": 2.0, "rev-vdW-DF2": 2.0, "RPBE+D3(0)": 2.0}, "gap_between_the_cells_levels_at_Γ_eV": {"r²SCAN+rVV10": 0.67, "HSE06+D3(BJ)": 1.68}, "energy_of_deforming_the_sheet_alone_eV": 0.2}, "path": {"about": "In r²SCAN+rVV10 on the quicker settings, with the smearing's entropy. Here energies count from the first image, in which the gas is already near the sheet, at about -0.03 eV from the free gas. The images include the saddles that were climbed. The others are only roughly relaxed, on springs, and can lie a few per cent over those. Of two humps that mirror each other only one was climbed.", "images_height_A": [4.69, 4.08, 3.47, 2.95, 2.49, 2.07, 1.75, 1.39, 1.34, 1.79, 1.46, 0.96, 0.39, 0.04, -0.72, -1.24, -1.67, -2.16, -2.55, -2.97, -3.48, -4.08, -4.68], "images_eV": [0.0, -0.03, -0.04, -0.04, -0.05, -0.04, 0.0, 0.28, 0.32, 0.04, 0.32, 0.61, 0.82, 0.85, 0.7, 0.43, 0.14, 0.01, -0.03, -0.04, -0.05, -0.03, 0.0], "images_tilt_degrees": [42, 41, 42, 40, 31, 52, 76, 85, 85, 77, 39, 19, 22, 26, 18, 28, 63, 63, 50, 46, 41, 38, 38], "images_cell_moment_muB": [2.0, 2.0, 2.0, 2.0, 2.0, 2.0, 2.0, 2.0, 2.0, 2.0, 2.0, 2.0, 2.0, 2.0, 2.0, 2.0, 2.0, 2.0, 2.0, 2.0, 2.0, 2.0, 2.0], "saddles": [{"height_A": 0.04, "eV": 0.85}]}, "structures": {"about": "Cartesian positions in Å, from r²SCAN+rVV10, of the guest and then of 24 of the sheet's atoms about its way.", "cell": [[14.99, 0.0, 0.0], [-7.495, 12.982, 0.0], [0.0, 0.0, 14.0]], "empty": ["B -2.49 2.89 -0.25", "N -1.26 2.26 -0.65", "B 1.25 -3.62 0.21", "N 1.31 -2.20 0.04", "N 2.56 -0.04 -0.02", "B 0.00 2.96 -0.66", "N 1.26 2.32 -0.93", "B 2.53 -1.46 0.01", "B 3.76 0.72 -0.21", "B 2.51 2.92 -0.55", "N -3.77 -2.18 0.33", "B -3.75 0.71 0.25", "N -2.59 -0.04 0.66", "N -3.71 2.14 0.00", "B -1.27 -3.64 0.55", "N 0.00 -4.32 0.38", "B -2.56 -1.48 0.67", "N -1.39 -2.25 0.94", "H -0.58 -1.80 1.33", "H -1.76 0.47 0.91", "H -1.29 1.28 -0.89", "H 1.27 1.39 -1.31", "H 1.70 0.47 0.15", "H 0.45 -1.71 -0.14"], "well_before_the_top": ["O 0.29 1.08 2.12", "O 0.58 2.23 2.43", "B -2.49 2.89 -0.27", "N -1.26 2.27 -0.68", "B 1.25 -3.62 0.21", "N 1.31 -2.20 0.02", "N 2.56 -0.04 -0.05", "B 0.00 2.96 -0.68", "N 1.26 2.33 -0.94", "B 2.53 -1.46 -0.01", "B 3.76 0.72 -0.21", "B 2.51 2.92 -0.55", "N -3.77 -2.18 0.33", "B -3.75 0.71 0.23", "N -2.59 -0.04 0.63", "N -3.71 2.14 -0.02", "B -1.27 -3.63 0.55", "N 0.00 -4.32 0.38", "B -2.56 -1.47 0.65", "N -1.38 -2.25 0.92", "H -0.57 -1.79 1.30", "H -1.75 0.47 0.87", "H -1.28 1.29 -0.92", "H 1.27 1.40 -1.33", "H 1.70 0.46 0.12", "H 0.45 -1.71 -0.16"], "top_of_the_path": ["O -0.23 -0.16 -0.47", "O 0.00 0.34 0.64", "B -2.50 2.91 -0.29", "N -1.30 2.32 -0.81", "B 1.28 -3.63 0.41", "N 1.36 -2.21 0.33", "N 2.60 -0.04 -0.06", "B -0.02 2.98 -0.76", "N 1.25 2.34 -1.02", "B 2.56 -1.46 0.10", "B 3.79 0.72 -0.30", "B 2.51 2.92 -0.63", "N -3.78 -2.18 0.31", "B -3.78 0.71 0.26", "N -2.69 -0.04 0.81", "N -3.71 2.14 -0.01", "B -1.29 -3.64 0.67", "N 0.00 -4.33 0.54", "B -2.61 -1.48 0.77", "N -1.44 -2.26 1.09", "H -0.67 -1.82 1.56", "H -1.90 0.49 1.14", "H -1.36 1.36 -1.10", "H 1.27 1.41 -1.39", "H 1.80 0.51 0.15", "H 0.47 -1.76 0.21"]}, "run_times": ["r²SCAN+rVV10 relaxations of the perfect sheet's unit in VASP, at eight lattice constants (2 atoms): 412 s on 8 vCPUs (AMD EPYC).", "r²SCAN+rVV10 relaxation in VASP, with any trials of other spin states, 7 runs (74 to 76 atoms): 280 to 16,462 s each on 16 vCPUs (AMD EPYC, Intel Xeon).", "r²SCAN+rVV10 relaxation in VASP, with any trials of other spin states (2 atoms): 500 s on 8 vCPUs (AMD EPYC).", "a search for resting places and paths, by the learned potential PET-MAD-S 1.6 (76 atoms): 926 s on 8 vCPUs (AMD EPYC).", "r²SCAN+rVV10 relaxation of one image across its path, in VASP, 23 runs (76 atoms): 742 to 5,050 s each on 16 vCPUs (AMD EPYC, Intel Xeon).", "r²SCAN+rVV10 search for a saddle in VASP, with the guest's vibrations and any trials of other spin states there (76 atoms): 7,658 s on 16 vCPUs (AMD EPYC).", "single points in VASP, with any trials of other spin states, by r²SCAN+rVV10, rev-vdW-DF2, RPBE+D3(0), 3 runs (74 to 76 atoms): 448 to 3,756 s each on 16 vCPUs (AMD EPYC, Intel Xeon).", "single points in VASP, with any trials of other spin states, by r²SCAN+rVV10, HSE06+D3(BJ), 3 runs (74 to 76 atoms): 251 to 1,119 s each on 32 vCPUs (AMD EPYC, Intel Xeon).", "single points in VASP, with any trials of other spin states, by r²SCAN+rVV10 (74 atoms): 210 s on 16 vCPUs (AMD EPYC).", "the guest's vibrations by finite differences, in r²SCAN+rVV10, in VASP (2 atoms): 1,235 s on 8 vCPUs (AMD EPYC).", "single points in VASP, with any trials of other spin states, by r²SCAN+rVV10, rev-vdW-DF2, RPBE+D3(0) (2 atoms): 375 s on 8 vCPUs (AMD EPYC).", "single points in VASP, with any trials of other spin states, by r²SCAN+rVV10, HSE06+D3(BJ) (2 atoms): 446 s on 8 vCPUs (AMD EPYC).", "single points in VASP, with any trials of other spin states, by r²SCAN+rVV10 (2 atoms): 155 s on 8 vCPUs (AMD EPYC)."]}